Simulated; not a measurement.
{"formula": "Ba2LaAuO6", "space_group": "Fm-3m", "property": "dielectric response", "method": {"name": "r²SCAN perturbation theory, at 0 K", "program": "dft", "known_error": "In our tests against measurements, in r²SCAN, electronic permittivities over 5, in transition metals' compounds, were typically 16% too high (12 crystals)."}, "notes": ["The indices and the reflectance, at normal incidence, hold well below the gap and above the vibrations, and the polarisability is by Clausius and Mossotti's relation.", "Tensors have x along a and y in the plane of a and b, and a Born tensor is that of the atom at its site's listed position, with a row for each direction of the field.", "The listed frequencies are harmonic, at Γ and transverse, with each degenerate set given once, and a negative one is imaginary. Stability away from Γ wasn't calculated.", "The values leave out spin–orbit coupling.", "The remaining notes are on the crystal's structure and ground state.", "In our tests on compounds of Rh, Ir, Pd, Pt or Au with oxygen or a halogen, the gap in r²SCAN was typically 30 to 50% narrower than HSE06's, which may itself be too wide."], "caution": "Some of these results are doubtful; see the notes after them.", "structure": {"cell": {"a": 8.601}, "sites": [["Ba", "8c", 0.25, 0.25, 0.25], ["La", "4a", 0, 0, 0], ["Au", "4b", 0.5, 0.5, 0.5], ["O", "24e", 0.2683, 0, 0]], "relaxed_in": "r²SCAN", "starting_structure": "a calculated one from the Open Quantum Materials Database"}, "values": {"static_permittivity": null, "electronic_permittivity": 5.51, "ionic_permittivity": null, "refractive_index": 2.35, "principal_refractive_indices": [2.348, 2.348, 2.348], "birefringence": 0.0, "reflectance_below_the_gap": 0.162, "electronic_polarisability_Å3_per_formula_unit": 22.8, "static_permittivity_tensor": null, "electronic_permittivity_tensor": [[5.51, 0, 0], [0, 5.51, 0], [0, 0, 5.51]], "born_charges_e": [{"site": "Ba", "mean": 2.72}, {"site": "La", "mean": 5.29}, {"site": "Au", "mean": 3.47}, {"site": "O", "mean": -2.37, "tensor": [[-4.26, 0, 0], [0, -1.42, 0], [0, 0, -1.42]]}], "infrared_active_frequencies_cm-1": [81, 189, 326, 594], "permittivity_that_each_adds": null, "other_optical_frequencies_cm-1": [-74, 82, 266, 304, 641, 703], "highest_polar_longitudinal_frequency_cm-1": 705}, "ground_state": {"method": "r²SCAN", "program": "dft", "energy_above_hull_meV_per_atom": 14, "magnetic_order": "none"}, "notes_on_the_results": {"notes": ["The static permittivity is too unsure to count as a result. A vibration at Γ is imaginary, at 74i cm⁻¹, so in r²SCAN the crystal would distort, unless zero-point motion or heat holds it. The ions' response holds only at a minimum. Moving the atoms along the vibration at 74i cm⁻¹ would lower the space group to I4/m, R-3 or C2/m, or further, depending on how its components are combined. As calculated, the static permittivity would be 23.6.", "The lowest optical vibration's kinetic energy is 100% O, and the highest one's 100% O.", "The structure's symmetry forbids piezoelectricity."]}, "run_times": {"this_property": ["r²SCAN DFPT Γ-point phonons, permittivity and Born charges with their ground state (10 atoms, 5×5×5 k-mesh, 7×7×7 k-mesh for the density and further k-points of its own for the field's response): 29 s on 16 vCPUs (AMD EPYC)."]}}